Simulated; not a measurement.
{"formula": "MnPtSn", "space_group": "F-43m", "property": "surface energy and work function", "of": {"face": "(1 0 0)", "termination": "half a plane of Pt, with MnSn at 1.55 Å beneath it as cut"}, "method": {"name": "r²SCAN on a slab", "program": "dft", "known_error": "In our r²SCAN tests on four faces of Fe and Ni, work functions were 0.25 to 1.0 eV too low, and Fe's mean surface energy matched measurement; other magnets' are untested."}, "notes": ["The slab was started in the crystal's magnetic order, and no other was tried at the face.", "The surface stress is rough: in our test on one face of a metal, it went from 0.8 to 1.9 N/m with the mesh and the thickness.", "The moments are sizes, for each element's outermost atoms, however deep those lie. Each is within a sphere whose radius is about 0.4 of its atom's shortest bond, so a change in that bond at the face changes the value by that alone.", "The cut leaves half of one plane on each side, and a face that ends in a whole plane can have very different values.", "The cut breaks 10.4 Mn–Pt (2.69 Å), 10.4 Mn–Sn (3.10 Å) and 10.4 Pt–Sn (2.69 Å) bonds per nm², for the two new faces together.", "The slab is bare and stoichiometric. A learned potential (PET-OMat) chose its cut and starting positions, from which r²SCAN relaxed it. A reconstruction may have been missed, and no other thickness was tried.", "The values leave out spin–orbit coupling.", "The remaining notes are on the crystal's structure and ground state.", "r²SCAN can give a metal moments that are too large, or that the real one lacks, and can choose the wrong order.", "r²SCAN's large moments on Mn made several metals' volumes over 5% too large in our tests."], "caution": "The crystal's structure or ground state is in some doubt; see the notes after the results.", "structure": {"cell": {"a": 6.206}, "sites": [["Mn", "4a", 0, 0, 0], ["Pt", "4c", 0.25, 0.25, 0.25], ["Sn", "4b", 0.5, 0.5, 0.5]], "relaxed_in": "r²SCAN", "starting_structure": "a measured one from the Crystallography Open Database", "slab": {"atoms": 24, "thickness_A": 12.4, "surface_cell": {"a": 6.21, "b": 6.21, "gamma": 90.0}}}, "values": {"surface_energy_J_per_m2": 1.37, "work_function_eV": 4.49, "tensile_surface_stress_averaged_over_directions_N_per_m": 0.7, "outer_atoms_move_out_from_slab_middle_A": {"Pt": -0.29}, "moment_within_spheres_of_topmost_atoms_μB": {"Mn": 4.12}, "their_moment_within_spheres_in_the_crystal_μB": {"Mn": 4.08}}, "ground_state": {"method": "r²SCAN", "program": "dft", "energy_above_hull_meV_per_atom": 0, "magnetic_order": "ferromagnetic"}, "notes_on_the_results": {"notes": ["Another cut of this face gives 1.43 J/m², as the mean of its two sides.", "The remaining notes are on the crystal's structure and ground state.", "Learned potentials relaxed some other structures of this formula and put them higher, and DFT didn't calculate them, so one may still be lower."]}, "run_times": {"this_property": ["The learned potential PET-OMat, first guess at the structure, which DFT may not use (3 atoms): 10 s on 4 vCPUs (AMD EPYC).", "The learned potential PET-OMat, screening and relaxations of candidate slabs, 3 runs (at most 96 atoms): from 25 s (1 face) to 2.0 min (7 faces) on 16 vCPUs (AMD EPYC), summing to 3.0 min.", "r²SCAN relaxation in a fixed cell, 4 runs (spin-polarised, cell with vacuum): from 25 s (12 atoms, 81 k-points, 4 steps) to 58 s (24 atoms, 36 k-points, 5 steps) on 16 vCPUs (AMD EPYC), summing to 2.6 min.", "r²SCAN single point, 5 runs (spin-polarised): from 26 s (12 atoms, 169 k-points, cell with vacuum) to 64 s (15 atoms, 117 k-points, cell with vacuum) on 16 vCPUs (AMD EPYC), summing to 3.6 min.", "r²SCAN single point, 3 runs (3 atoms, spin-polarised): from 96 s (3,211 k-points) to 2.9 min (3,510 k-points) on 4 vCPUs (AMD EPYC), summing to 6.2 min.", "Together these used 2.8 vCPU-hours.", "These runs were for 4 cuts of its faces together."]}}